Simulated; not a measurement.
{"material": "amorphous Zr₇₀La₃₀ oxide", "nominal_atomic_percent": {"La": 10.53, "O": 64.91, "Zr": 24.56}, "how_its_cells_were_made": "The learned potential PET-MAD-S 1.6 cooled 6 melts of about 98 atoms (starting temperature 3600 to 4200 K) at 79 to 93 K/ps, with its pressure corrected to DFT's, to 45% of their starting temperature, and then to 300 K in a few ps. VASP, in r²SCAN+rVV10 without spin, then relaxed each glass's atoms and volume at 0 K. Springs kept the hot anions from pairing. So fast a quench leaves more disorder than a real glass has, and the composition may really crystallise or unmix.", "cell": "Number 4 of 6. One cell's values scatter about the glass's.", "atoms_in_the_cell": {"La": 10, "O": 63, "Zr": 24}, "structure": {"method": "A learned potential's quench, last relaxed in r²SCAN+rVV10 by our DFT code.", "cubic_cell_side_angstrom": 10.812, "positions_angstrom": {"La": [[2.22, 1.87, 9.47], [1.69, 1.99, 2.23], [9.78, 9.82, 0.49], [10.14, 10.6, 7.93], [9.98, 10.44, 4.0], [6.86, 5.04, 8.26], [4.36, 3.04, 5.63], [7.29, 1.74, 2.44], [4.23, 7.11, 0.93], [6.4, 8.64, 9.16]], "O": [[7.99, 3.6, 4.01], [8.89, 5.25, 2.24], [4.39, 5.21, 4.29], [8.73, 3.65, 7.82], [8.82, 1.84, 10.31], [10.81, 0.8, 5.83], [8.17, 10.22, 9.53], [5.91, 10.67, 7.99], [3.98, 8.9, 6.01], [3.13, 4.21, 9.68], [0.65, 10.76, 2.03], [3.47, 4.81, 1.47], [2.15, 2.98, 4.47], [10.75, 8.49, 9.39], [5.71, 10.71, 2.67], [10.65, 6.38, 0.54], [10.22, 3.65, 5.58], [2.16, 6.95, 2.21], [4.19, 8.4, 3.07], [6.5, 4.03, 1.44], [0.47, 5.02, 9.17], [6.52, 3.64, 6.3], [1.25, 6.98, 7.47], [9.23, 6.43, 7.35], [3.9, 8.53, 8.61], [6.25, 6.6, 2.23], [9.11, 5.96, 4.83], [6.41, 7.32, 7.13], [2.04, 9.74, 4.4], [8.29, 10.36, 2.23], [1.62, 4.44, 6.82], [2.67, 6.78, 5.14], [0.88, 10.72, 9.93], [4.9, 0.57, 5.7], [5.74, 9.02, 0.66], [0.5, 5.7, 4.12], [5.91, 3.03, 9.32], [3.69, 0.04, 9.53], [6.26, 9.21, 4.69], [2.35, 6.78, 10.03], [8.05, 7.14, 9.78], [3.25, 0.13, 2.52], [5.74, 5.71, 10.37], [2.85, 1.6, 7.1], [10.09, 2.11, 3.03], [10.71, 8.01, 5.44], [7.89, 1.01, 4.79], [8.66, 4.78, 10.16], [5.47, 2.9, 3.63], [8.4, 7.77, 1.48], [6.17, 1.02, 0.28], [4.33, 5.53, 7.17], [8.03, 1.19, 7.36], [8.46, 8.33, 3.95], [2.9, 9.2, 0.59], [0.03, 8.53, 2.52], [0.72, 3.11, 0.07], [1.82, 9.8, 7.52], [1.0, 4.32, 2.28], [8.39, 9.37, 6.6], [3.71, 2.03, 0.64], [6.55, 6.35, 4.85], [0.23, 2.15, 8.13]], "Zr": [[1.41, 5.13, 0.39], [4.5, 10.81, 0.83], [2.58, 5.58, 8.25], [4.86, 3.71, 0.16], [9.69, 7.02, 3.01], [9.92, 3.32, 9.49], [2.08, 8.96, 9.5], [1.96, 9.12, 2.43], [4.32, 10.07, 4.13], [6.86, 8.86, 2.59], [6.92, 10.66, 6.09], [0.01, 5.81, 6.14], [8.28, 2.8, 6.01], [7.17, 1.28, 9.36], [2.45, 5.42, 3.45], [10.01, 6.65, 9.39], [6.31, 4.78, 3.46], [9.98, 4.01, 3.49], [8.07, 7.45, 5.82], [1.08, 2.43, 6.2], [7.61, 5.94, 0.7], [3.89, 10.49, 7.48], [4.78, 6.88, 5.7], [1.78, 8.43, 5.96]]}}, "density": {"method": "The volume that VASP's r²SCAN+rVV10 gave after the learned potential's quench.", "known_error": "It was 4% from the measured density (root mean square) in 45 oxide glasses and dense films.", "g_per_cm3": 6.03}, "thermal_conductivity": {"method": "Calculated by the harmonic theory of Allen and Feldman, in r²SCAN+rVV10 without spin, by our plane-wave PAW DFT code. That relaxed the cell's atoms again at its volume, to 0.003 eV/Å, and found its force constants by perturbation theory, at 500 eV and Γ. They were interpolated to 4×4×4 wavevectors, with the long-ranged forces of the Born charges. A mode's diffusivity sums its couplings to the others by the heat flux, and we gave that sum's delta function a Gaussian's standard deviation of 1.1 meV, which is four spacings of the lower half of the modes. The modes have Bose–Einstein statistics, and the structure is frozen at every temperature. Anharmonicity, the long free paths of sound waves, any electrons' heat and a film's interfaces are left out.", "known_error": "It usually reads low, and it failed its check on films. For about 55 bulk oxide glasses at room temperature, it gave a median 0.8 of the measured value, and 0.65 to 1.1 for eight in ten. About a quarter of those were measured as diffusivities, which we multiplied by our own heat capacities. For 19 oxide and nitride films the median was 0.8 too, but that range was 0.5 to 1.6, and it predicted the changes between one laboratory's films no better than assuming none. In–Zn and In–Ga–Zn oxides read 0.45 to 0.75, and no oxide of Hf or Zr could be checked. Other temperatures are nearly unchecked, and the cold values can be much lower still, as Si₃N₄'s was at 100 K.", "at_300_k_w_per_m_k": 0.946, "along_x_y_and_z_at_300_k_w_per_m_k": [0.996, 0.905, 0.936], "by_temperature_w_per_m_k": {"100 K": 0.475, "150 K": 0.666, "200 K": 0.797, "250 K": 0.886, "300 K": 0.946, "400 K": 1.02, "500 K": 1.06, "600 K": 1.08}}, "dielectric_response": {"method": "Perturbation theory in r²SCAN+rVV10 by our DFT code, on a shifted 2×2×2 mesh, with the ions' part from the harmonic modes at Γ. One soft mode can dominate that part in a cell.", "known_error": "These weren't themselves checked against measurements. In 356 oxide cells both constants were a median 2% above those of a method in VASP, whose static constant erred by about 25% against measured oxides. That one was 1.6 to 1.8 times too high for five of nine films with much La or Zr, and only 0.4 to 0.6 of the four highest measured constants, those of Nb₂O₅, SrTa₂O₆, LaLuO₃ and a bismuth borate.", "electronic_dielectric_constant": 4.74, "static_dielectric_constant": 28.0, "mean_born_charges_e": {"La": 4.3, "O": -2.62, "Zr": 5.09}}, "run_times": ["r²SCAN+rVV10 relaxation, perturbation theory with a field and Allen–Feldman sums in our DFT code (97 atoms): 583 s on 16 vCPUs (AMD EPYC)."]}